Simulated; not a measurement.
{"formula": "GeSi", "space_group": "F-43m", "property": "a dopant's or impurity's charge states, levels and formation energy", "of": {"defect": "Se on Ge's site"}, "series": ["Guests on Ge's site in GeSi (F-43m)", "Se on Ge's site in different crystals"], "results": {"r²SCAN": {"method": {"name": "r²SCAN supercell at one k-point, searched from several starting structures in PBEsol, corrected for its size, and set against HSE06's band edges, with the energies of the states that are stable or nearly so from a larger supercell of 128 atoms at four k-points", "program": "VASP 6.6.1 for the supercells and the alignment of the band edges, and our DFT code for the host's permittivities, gap in HSE06 and competing phases, with our own scripts for the search, the relaxations and the size correction", "known_error": "As it's run here, against 16 measured levels of s and p elements on a site (12 in Si or Ge), this method was 0.09 eV off on average, or 7% of the gap (34% at worst), where guessing mid-gap is 31% off. That passed our mark. It gave no value for 2 more. The tests of the method as it's run here weren't blind: the calculation, and our rules for which values count, were refined after results on those cases had been seen, though nothing was fitted to them. Formation energies were checked only for 8 interstitial 3d metals in Si, and were 0.43 eV (16%) from measured ones on average, and mostly too low.", "formation_energies": "They are VASP's, all lowered by 0.01 eV, which is our DFT code's difference from it on single points at a charge of +1, each with its own elements. That is because VASP's PAW files here are lighter."}, "values": {"host_band_gap_in_HSE06_eV": 1.09, "stable_charges": [2, 1, 0], "further_charges_may_be_stable": true, "transition_levels": [{"charges": "+2/+1", "above_valence_band_eV": 0.34, "below_conduction_band_eV": 0.75}, {"charges": "+1/0", "above_valence_band_eV": 0.76, "below_conduction_band_eV": 0.33}], "formation_energy_with_fermi_level_at_valence_band_top_eV": {"+2": 1.47, "+1": 1.82, "0": 2.58}, "formation_energy_with_fermi_level_in_mid_gap_eV": 2.36, "growth_for_these_energies": {"favours_the_defect": "most", "chemical_potentials_from_elements_at_0_K_eV": {"Se": -0.77, "Ge": 0.0}, "in_equilibrium_with": ["the phases into which the crystal would decompose, in its place", "elemental Ge", "elemental Si", "solid SiSe₂ from the Materials Project"]}, "unpaired_electrons": {"+2": 0, "+1": 1, "0": 0}, "capture_of_a_carrier": {"check_of_the_relaxation_energy": {"method": "r²SCAN in VASP, on its own structures, corrected for each cell's size", "in_the_first_supercell_at_one_k_point_eV": 0.09, "in_128_atoms_with_four_k_points_eV": 0.02, "note": "If the defect's level is nearly degenerate, those four can hide a real Jahn–Teller distortion, and that cell's value may itself be too low."}, "doubt": "In r²SCAN a larger supercell with four k-points makes the relaxation energy 78% lower. If the defect's level is nearly degenerate, those four can hide a real Jahn–Teller distortion, and that cell's value may itself be too low. Neither cell's value is known to be right. This capture's own is the first cell's, so it and the distance, Huang–Rhys factor, barrier and emission that go with it can't be trusted. The zero-phonon line doesn't depend on it.", "charge_before": 2, "captures": "electron", "zero_phonon_line_eV": 0.75, "relaxation_energy_eV": 0.09, "mean_phonon_energy_meV": 35, "huang_rhys_factor": null, "classical_barrier_to_nonradiative_capture_eV": null, "emission_peak_if_radiative_eV": null, "emission_width_at_300_K_eV": null}}, "bader_charges": {"method": "Bader's partition of r²SCAN's density in our DFT code, on VASP's structures and spins, in units of e. They are usually much smaller than formal charges.", "by_the_cell's_charge": {"+2": {"guest": -0.94, "atom_that_it_replaces": -0.35, "nearest_neighbours": [{"element": "Si", "count": 4, "mean_charge": 0.45, "in_the_perfect_crystal": 0.35}]}, "+1": {"guest": -0.84, "atom_that_it_replaces": -0.35, "nearest_neighbours": [{"element": "Si", "count": 4, "mean_charge": 0.42, "in_the_perfect_crystal": 0.35}]}, "0": {"guest": -0.78, "atom_that_it_replaces": -0.35, "nearest_neighbours": [{"element": "Si", "count": 4, "mean_charge": 0.4, "in_the_perfect_crystal": 0.35}]}}}, "second_code": {"method": "Our DFT code repeated the stable states in r²SCAN as single points on VASP's structures and spins, with its own PAW files and its own energies of the elements. It then searched each for a lower electronic state, with the spin free and the atoms held. The structures, the band edges, any change in a larger supercell and any hydrogen-like estimate are taken from the first calculation, so those aren't checked.", "levels_above_valence_band": {"(+2/+1)": {"VASP_eV": 0.34, "dft_eV": 0.36, "difference_as_percent_of_the_gap": 1.1}, "(+1/0)": {"VASP_eV": 0.76, "dft_eV": 0.77, "difference_as_percent_of_the_gap": 0.9}}, "formation_energy_from_the_elements_in_mid_gap": {"VASP_eV": 1.61, "dft_eV": 1.59, "difference_as_percent": -0.9}, "search_by_charge": {"+2": "It found no state more than 0.05 eV lower.", "+1": "It found no state more than 0.05 eV lower.", "0": "It found no state more than 0.05 eV lower."}}, "g0w0": {"method": "Our DFT code ran G₀W₀ from r²SCAN, without spin–orbit coupling, on the host's own cell, with a k-mesh of 4×4×4, and on the defect's closed shells, with the supercell's 54 sites and one k-point. A closed shell's quasiparticle gives the level with the atoms held, and our own code corrects that for the cell's size, taking its charge as a point. VASP's energy of the relaxation that follows is added where an electron leaves, and subtracted where one arrives. A level that takes several electrons at once is the mean of its steps. These levels weren't converged in the cell's size or checked against measurements, and a d or f level can depend strongly on the functional from which G₀W₀ starts.", "host's_gap_eV": 1.18, "levels": {"(+2/+1)": {"r²SCAN's_level_as_percent_of_HSE06's_gap": 32, "G₀W₀'s_level_above_its_valence_band_eV": 0.46, "as_percent_of_its_gap": 39, "steps": [{"from_charge": 2, "to_charge": 1, "G₀W₀'s_level_with_the_atoms_held_eV": 0.46, "r²SCAN's_relaxation_energy_eV": 0.09, "change_in_a_larger_supercell_eV": 0.1}]}, "(+1/0)": {"r²SCAN's_level_as_percent_of_HSE06's_gap": 70, "G₀W₀'s_level_above_its_valence_band_eV": 0.9, "as_percent_of_its_gap": 76, "steps": [{"from_charge": 0, "to_charge": 1, "G₀W₀'s_level_with_the_atoms_held_eV": 0.89, "r²SCAN's_relaxation_energy_eV": 0.05, "change_in_a_larger_supercell_eV": -0.05}]}}}}, "HSE06": {"method": {"name": "HSE06 supercell at one k-point, with the atoms relaxed from where r²SCAN left them after a search in PBEsol, and corrected for its size, with r²SCAN's changes of energy in a larger supercell of 128 atoms at four k-points", "program": "Our DFT code, after the semilocal runs in VASP 6.6.1, with our own scripts for the search, the relaxations and the size correction", "known_error": "As it's run here, against 18 measured levels of s and p elements on a site (13 in Si or Ge), this method was 0.08 eV off on average, or 9% of the gap (36% at worst), and mostly too high, where guessing mid-gap is 32% off. That passed our mark. The tests of the method as it's run here weren't blind: the calculation, and our rules for which values count, were refined after results on those cases had been seen, though nothing was fitted to them."}, "values": {"host_band_gap_eV": 1.09, "stable_charges": [2, 1, 0], "further_charges_may_be_stable": true, "transition_levels": [{"charges": "+2/+1", "above_valence_band_eV": 0.42, "below_conduction_band_eV": 0.68}, {"charges": "+1/0", "above_valence_band_eV": 0.78, "below_conduction_band_eV": 0.31}], "capture_of_a_carrier": {"check_of_the_relaxation_energy": {"method": "r²SCAN in VASP, on its own structures, corrected for each cell's size", "in_the_first_supercell_at_one_k_point_eV": 0.09, "in_128_atoms_with_four_k_points_eV": 0.02, "note": "If the defect's level is nearly degenerate, those four can hide a real Jahn–Teller distortion, and that cell's value may itself be too low."}, "doubt": "In r²SCAN a larger supercell with four k-points makes the relaxation energy 78% lower. If the defect's level is nearly degenerate, those four can hide a real Jahn–Teller distortion, and that cell's value may itself be too low. Neither cell's value is known to be right. This capture's own is the first cell's, so it and the distance, Huang–Rhys factor, barrier and emission that go with it can't be trusted. The zero-phonon line doesn't depend on it.", "charge_before": 2, "captures": "electron", "zero_phonon_line_eV": 0.68, "relaxation_energy_eV": 0.09, "mean_phonon_energy_meV": 34, "huang_rhys_factor": null, "classical_barrier_to_nonradiative_capture_eV": null, "emission_peak_if_radiative_eV": null, "emission_width_at_300_K_eV": null}}}, "DD-RSH-CAM": {"method": {"name": "DD-RSH-CAM supercell at one k-point, with the atoms relaxed from where r²SCAN left them after a search in PBEsol, and corrected for its size, with r²SCAN's changes of energy in a larger supercell of 128 atoms at four k-points", "program": "Our DFT code, after the semilocal runs in VASP 6.6.1, with our own scripts for the search, the relaxations and the size correction", "known_error": "As it's run here, against 16 measured levels of s and p elements on a site (13 in Si or Ge), this method was 0.10 eV off on average, or 10% of the gap (42% at worst), and mostly too high, where guessing mid-gap is 31% off. That passed our mark. It gave no value for 2 more. The tests of the method as it's run here weren't blind: the calculation, and our rules for which values count, were refined after results on those cases had been seen, though nothing was fitted to them."}, "values": {"host_band_gap_eV": 1.01, "stable_charges": [2, 1, 0], "further_charges_may_be_stable": true, "transition_levels": [{"charges": "+2/+1", "above_valence_band_eV": 0.35, "below_conduction_band_eV": 0.65}, {"charges": "+1/0", "above_valence_band_eV": 0.69, "below_conduction_band_eV": 0.32}], "capture_of_a_carrier": {"check_of_the_relaxation_energy": {"method": "r²SCAN in VASP, on its own structures, corrected for each cell's size", "in_the_first_supercell_at_one_k_point_eV": 0.09, "in_128_atoms_with_four_k_points_eV": 0.02, "note": "If the defect's level is nearly degenerate, those four can hide a real Jahn–Teller distortion, and that cell's value may itself be too low."}, "doubt": "In r²SCAN a larger supercell with four k-points makes the relaxation energy 78% lower. If the defect's level is nearly degenerate, those four can hide a real Jahn–Teller distortion, and that cell's value may itself be too low. Neither cell's value is known to be right. This capture's own is the first cell's, so it and the distance, Huang–Rhys factor, barrier and emission that go with it can't be trusted. The zero-phonon line doesn't depend on it.", "charge_before": 2, "captures": "electron", "zero_phonon_line_eV": 0.65, "relaxation_energy_eV": 0.08, "mean_phonon_energy_meV": 34, "huang_rhys_factor": null, "classical_barrier_to_nonradiative_capture_eV": null, "emission_peak_if_radiative_eV": null, "emission_width_at_300_K_eV": null}}}}, "agreement": "The functionals r²SCAN, HSE06 and DD-RSH-CAM agree that this defect can turn positive (a donor level), and that it is stable at a charge of +2, +1 and 0. A level counts here however deep it is, and needn't dope the crystal. Further charges may be stable in each. Of the levels that can be compared, (+2/+1) differs most: r²SCAN, HSE06 and DD-RSH-CAM put it 31%, 39% and 35% of the way up their gaps, and differ by 8% of the gap. These results aren't independent: the hybrids start from r²SCAN's structures and spins, or from each other's, and try no other charge, and r²SCAN takes HSE06's band edges.", "formation_energy_from_the_elements_in_mid_gap": {"about": "The guest comes from its element at 0 K, and any atom that it replaces returns to its own, so no compound limits their chemical potentials. The Fermi level is in the middle of HSE06's gap, and each method has its own lowest charge there. The elements have r²SCAN's structures and magnetic orders in each method, but for weak moments and moves worth under 0.05 eV, and any change that r²SCAN found in a larger supercell is added in each. Unless it's noted otherwise, the r²SCAN and rev-vdW-DF2 values are VASP's, shifted by our DFT code's difference from it on single points in r²SCAN. The HSE06 value comes from the same code and supercells as its levels, with no dispersion forces. The rev-vdW-DF2 value comes from single points in VASP on r²SCAN's structures and spins, at each charge within 0.5 eV of the lowest in r²SCAN. HSE06's and rev-vdW-DF2's formation energies haven't been checked against measurements.", "r²SCAN": {"program": "VASP, shifted towards our DFT code", "charge": 1, "energy_eV": 1.59}, "HSE06": {"program": "our DFT code", "charge": 1, "energy_eV": 1.65, "by_charge_with_fermi_level_at_valence_band_top_eV": {"+2": 0.69, "+1": 1.1, "0": 1.88}}, "rev-vdW-DF2": {"program": "VASP, shifted towards our DFT code", "charge": 1, "energy_eV": 1.48}, "agreement": {"on_the_sign": "they agree", "spread_eV": 0.17, "spread_as_percent_of_the_mean_size": 11}}, "explaining_quantities": {"about": "These are for the first supercell, and the charges that came out stable, except those whose energy is only an estimate. Each functional relaxes from the last one's structure, and stops once it's predicted to gain under 8 meV more (16 in r²SCAN, after its first step), so distances may be a few hundredths of an Å off its own minimum, or still the last one's. One k-point can split bonds that should be equal, by as much as 6% for a soft centre in a narrow gap, and so a splitting of that size doesn't show a real distortion. A guest's move off its site may be false too. Orbitals are Kohn–Sham ones at the supercell's one k-point, which misses the band edges, and count from that functional's own valence-band top with no correction for the cell's charge, so they aren't transition levels. The nearest atoms needn't all be bonded.", "host_band_edges_on_r²SCAN's_structure_with_the_mean_potentials_aligned": {"r²SCAN": {"valence_band_top_eV": 0.0, "conduction_band_bottom_eV": 0.78}, "HSE06": {"valence_band_top_eV": -0.21, "conduction_band_bottom_eV": 0.89}}, "host_static_permittivity_in_r²SCAN_principal_values": [13.0, 13.0, 13.0], "r²SCAN": {"moments_and_shares": "within VASP's atomic spheres", "nearest_atoms_of_the_replaced_atom_Å": {"Si": [2.4, 2.4, 2.41, 2.4]}, "by_charge": {"+2": {"no_atom_moved_in_this_functional": true, "nearest_atoms_Å": {"Si": [2.51, 2.52, 2.53, 2.54]}, "guest_off_its_site_Å": 0.04, "largest_move_of_a_host_atom_Å": 0.14, "the_cell's_moment_μB": 0, "highest_filled_orbital": {"eV": -0.31, "percent_on_the_guest": 1}, "lowest_empty_orbital": {"eV": 0.49, "percent_on_the_guest": 19}}, "+1": {"no_atom_moved_in_this_functional": true, "nearest_atoms_Å": {"Si": [2.5, 2.5, 2.55, 2.56]}, "guest_off_its_site_Å": 0.01, "largest_move_of_a_host_atom_Å": 0.16, "the_cell's_moment_μB": 1, "moment_on_the_guest_μB": 0.06, "highest_filled_orbital": {"eV": 0.35, "percent_on_the_guest": 19}, "lowest_empty_orbital": {"eV": 0.8, "percent_on_the_guest": 17}}, "0": {"no_atom_moved_in_this_functional": true, "nearest_atoms_Å": {"Si": [2.49, 2.49, 2.56, 2.56]}, "guest_off_its_site_Å": 0.05, "largest_move_of_a_host_atom_Å": 0.21, "the_cell's_moment_μB": 0, "highest_filled_orbital": {"eV": 0.65, "percent_on_the_guest": 18}, "lowest_empty_orbital": {"eV": 1.21, "percent_on_the_guest": 4}}}}, "HSE06": {"moments_and_shares": "Hirshfeld's and Voronoi's, in our DFT code", "nearest_atoms_of_the_replaced_atom_Å": {"Si": [2.4, 2.4, 2.41, 2.4]}, "by_charge": {"+2": {"no_atom_moved_in_this_functional": true, "nearest_atoms_Å": {"Si": [2.51, 2.52, 2.53, 2.54]}, "guest_off_its_site_Å": 0.04, "largest_move_of_a_host_atom_Å": 0.14, "the_cell's_moment_μB": 0, "highest_filled_orbital": {"eV": -0.39, "percent_on_the_guest": 1}, "lowest_empty_orbital": {"eV": 0.91, "percent_on_the_guest": 11}}, "+1": {"no_atom_moved_in_this_functional": true, "nearest_atoms_Å": {"Si": [2.5, 2.5, 2.55, 2.56]}, "guest_off_its_site_Å": 0.01, "largest_move_of_a_host_atom_Å": 0.16, "the_cell's_moment_μB": 1, "moment_on_the_guest_μB": 0.12, "highest_filled_orbital": {"eV": 0.47, "percent_on_the_guest": 12}, "lowest_empty_orbital": {"eV": 1.16, "percent_on_the_guest": 10}}, "0": {"no_atom_moved_in_this_functional": true, "nearest_atoms_Å": {"Si": [2.49, 2.49, 2.56, 2.56]}, "guest_off_its_site_Å": 0.05, "largest_move_of_a_host_atom_Å": 0.21, "the_cell's_moment_μB": 0, "highest_filled_orbital": {"eV": 0.74, "percent_on_the_guest": 11}, "lowest_empty_orbital": {"eV": 1.56, "percent_on_the_guest": 2}}}}, "DD-RSH-CAM": {"moments_and_shares": "Hirshfeld's and Voronoi's, in our DFT code", "nearest_atoms_of_the_replaced_atom_Å": {"Si": [2.4, 2.4, 2.41, 2.4]}, "by_charge": {"+2": {"no_atom_moved_in_this_functional": true, "nearest_atoms_Å": {"Si": [2.51, 2.52, 2.53, 2.54]}, "guest_off_its_site_Å": 0.04, "largest_move_of_a_host_atom_Å": 0.14, "the_cell's_moment_μB": 0, "highest_filled_orbital": {"eV": -0.36, "percent_on_the_guest": 1}, "lowest_empty_orbital": {"eV": 0.83, "percent_on_the_guest": 11}}, "+1": {"no_atom_moved_in_this_functional": true, "nearest_atoms_Å": {"Si": [2.5, 2.5, 2.55, 2.56]}, "guest_off_its_site_Å": 0.01, "largest_move_of_a_host_atom_Å": 0.16, "the_cell's_moment_μB": 1, "moment_on_the_guest_μB": 0.12, "highest_filled_orbital": {"eV": 0.41, "percent_on_the_guest": 11}, "lowest_empty_orbital": {"eV": 1.07, "percent_on_the_guest": 10}}, "0": {"no_atom_moved_in_this_functional": true, "nearest_atoms_Å": {"Si": [2.49, 2.49, 2.56, 2.56]}, "guest_off_its_site_Å": 0.05, "largest_move_of_a_host_atom_Å": 0.21, "the_cell's_moment_μB": 0, "highest_filled_orbital": {"eV": 0.65, "percent_on_the_guest": 10}, "lowest_empty_orbital": {"eV": 1.47, "percent_on_the_guest": 2}}}}}, "structure": {"host": {"relaxed_in": "r²SCAN", "relaxed_by": "our DFT code", "cell": {"a": 5.547}, "sites": [["Ge", "4a", 0, 0, 0], ["Si", "4c", 0.25, 0.25, 0.25]], "starting_structure": "a calculated one from the Materials Project"}, "defect_in_r²SCAN": {"supercell_vectors_Å": [[-8.32, 0.0, 8.32], [0.0, 8.32, 8.32], [-8.32, 8.32, 0.0]], "the_16_nearest_atoms_from_the_guest_by_charge_Å": {"+2": [["Si", 1.47, 1.41, 1.47], ["Si", -1.47, 1.42, -1.47], ["Si", 1.45, -1.5, -1.44], ["Si", -1.44, -1.5, 1.46], ["Ge", -2.79, 2.75, 0.04], ["Ge", 2.79, 2.75, -0.03], ["Ge", -0.03, 2.75, 2.79], ["Ge", 0.04, 2.75, -2.79], ["Ge", 2.78, -0.01, -2.78], ["Ge", -2.78, -0.01, 2.79], ["Ge", -2.79, -0.09, -2.79], ["Ge", 2.8, -0.1, 2.8], ["Ge", -0.04, -2.83, -2.78], ["Ge", -2.78, -2.83, -0.04], ["Ge", 2.79, -2.83, 0.05], ["Ge", 0.05, -2.83, 2.79]], "+1": [["Si", -1.44, 1.44, -1.44], ["Si", 1.44, 1.46, 1.44], ["Si", 1.49, -1.44, -1.5], ["Si", -1.51, -1.44, 1.48], ["Ge", 2.77, -0.04, 2.78], ["Ge", -0.03, 2.78, 2.77], ["Ge", 2.77, 2.78, -0.03], ["Ge", 0.01, -2.78, 2.78], ["Ge", 0.02, 2.78, -2.79], ["Ge", -2.79, 2.78, 0.02], ["Ge", 2.78, -2.78, 0.01], ["Ge", -2.79, -0.04, -2.79], ["Ge", -0.02, -2.78, -2.79], ["Ge", -2.8, -2.79, -0.02], ["Ge", 2.8, 0.02, -2.81], ["Ge", -2.81, 0.02, 2.8]], "0": [["Si", -1.43, 1.46, -1.42], ["Si", 1.41, 1.51, 1.4], ["Si", -1.58, -1.36, 1.49], ["Si", 1.5, -1.37, -1.56], ["Ge", -0.05, -2.73, 2.75], ["Ge", 2.76, -2.73, -0.05], ["Ge", 2.75, 0.01, 2.75], ["Ge", 0.0, -2.73, -2.81], ["Ge", -2.82, -2.74, 0.0], ["Ge", -0.04, 2.81, 2.75], ["Ge", -2.79, 0.0, -2.78], ["Ge", 2.75, 2.82, -0.05], ["Ge", 0.0, 2.8, -2.79], ["Ge", -2.79, 2.8, 0.01], ["Ge", 2.8, 0.06, -2.85], ["Ge", -2.86, 0.06, 2.8]]}}}, "notes": {"on all the methods": ["Charges from +2 to 0 were calculated, in a supercell of 54 atoms whose images lie 11.8 Å apart. There, at one mean-value k-point, away from Γ, VASP relaxed 30 defect structures with PBEsol, and then, with r²SCAN, the best at each charge that the defect held. A relaxation stops, often at its first step in the second functional, once it is predicted to gain under 4 meV more in the first or 8 meV in the second (16 after its first step), and that gain is counted. One that runs out of steps may have up to 50 meV left. The size correction (after Kumagai and Oba) uses a static permittivity of 13.0. Of the structures in PBEsol, 20 began from random distortions, at charges of +2, +1 and 0. Where PBEsol left other forms near the best there, the lowest few were relaxed in r²SCAN too. That stage found no clearly lower state that is counted.", "No run was made at a negative charge, since the search stops where PBEsol shows no level of the defect's own for more electrons, so such a state isn't ruled out.", "Only the nearest neighbours are listed, so longer bonds may be left out.", "Every value leaves out spin–orbit coupling, which in r²SCAN narrows the host's gap by 0.06 eV (7%).", "The host was relaxed with its symmetry kept. On a coarser k-mesh that both codes took, VASP's gap with the supercell's PAW files differs from our DFT code's in HSE06 by +0.009 eV (+0.9%), and in DD-RSH-CAM by +0.058 eV (+5.8%). The conduction-band bottom is set by our DFT code's gap, so depths below it from VASP's cells would change by as much against VASP's own.", "DD-RSH-CAM's share of exact exchange comes from the electronic permittivity in r²SCAN, and wasn't made self-consistent. Fitted to the screening in the random-phase approximation on r²SCAN's bands, its inverse range is 1.22 Å⁻¹.", "The search can still miss a lower structure. In 91 settled defects of a random sample, twelve further random starting structures at each charge that they held lowered the least energy at some Fermi level by over 0.1 eV in 11, in r²SCAN's first supercell. The median of those falls was 0.4 eV (17% of the gap), and the largest 1.9 eV. Counting unstable charges too, 27 of 424 states fell by over 0.1 eV. This record's values include no such further random structures.", "To scale any error here, 0.1 eV is 9.1% of this crystal's gap in HSE06. The tests and other runs of ours that the methods' notes cite mostly used earlier builds of the programs."], "on r²SCAN": ["Aligned by the mean electrostatic potential, HSE06's valence-band top lies 0.21 eV below r²SCAN's, and its conduction-band bottom 0.11 eV above r²SCAN's, whose gap is 0.78 eV with the supercell's settings. Unless it is said below, a deep level stays put while those edges move, so its depth changes by that edge's shift.", "With r²SCAN, VASP also relaxed the states that are stable or nearly so in a larger supercell, of 128 atoms whose images lie 15.7 Å apart, and corrected them likewise. That changed their energies by −0.01 eV at +2, +0.09 eV at +1 and +0.04 eV at 0. In that cell they and the perfect crystal were last relaxed with four k-points in place of one, which by itself changed their energies by up to 0.04 eV. The results include those changes, while the structures and the relaxation that follows a capture are the first cell's. Any other charge takes the change of the nearest one that was repeated. Counting from the valence-band top, the first cell alone gave (+2/+1) at 0.25 eV; (+1/0) at 0.81 eV.", "At a charge of +2, it has 4 Si at 2.51 to 2.54 Å, where Ge had 4 Si at 2.40 Å. At a charge of +1, with one unpaired electron and 65% of the atoms' spin on two Si and one Se, it has 4 Si at 2.50 to 2.56 Å, where Ge had 4 Si at 2.40 Å. At a charge of 0, it has 4 Si at 2.49 to 2.56 Å, where Ge had 4 Si at 2.40 Å.", "These energies put the crystal 14 meV per atom above its competing phases of other formulas, which is within the functional's error, so it is taken as level with them, which narrows the chemical potentials' range or fixes them.", "At a charge of +2 the defect can capture an electron from the conduction-band bottom, which frees 0.75 eV. The atoms then move, by 1.3 amu^½ Å in mass-weighted distance, and give 0.09 eV to phonons. By the forces that set off that motion, the phonons' mean energy is 35 meV. Any error in HSE06's gap passes into these energies. In our tests of an earlier version of this method in GaN, emission peaks were 0.15 to 0.9 eV too low, or 4 to 26% of its gap. In r²SCAN a larger supercell with four k-points makes the relaxation energy 78% lower. If the defect's level is nearly degenerate, those four can hide a real Jahn–Teller distortion, and that cell's value may itself be too low. Neither cell's value is known to be right. This capture's own is the first cell's, so it and the distance, Huang–Rhys factor, barrier and emission that go with it can't be trusted. The zero-phonon line doesn't depend on it.", "The chemical potentials rest on energies at 0 K in r²SCAN, by our DFT code, of the elements, the host and any competing phases, each relaxed within its symmetry and searched for lower magnetic states in small cells. Those phases were picked from lists of known and predicted crystals by earlier calculations and learned potentials' estimates, so one may have been missed. Unmeasured cells that seem to be only the host with a little of the guest weren't counted."], "on HSE06": ["Our DFT code then relaxed the perfect cell and three of the defect's structures in HSE06, on the same lattice. The perfect cell's atoms hardly moved. The valence-band top is the perfect cell's highest level, moved by HSE06's step from its k-point to the true top, and the gap of 1.1 eV is HSE06's by our DFT code.", "At each structure's end our DFT code searched for a lower electronic state, with the net spin free. The atoms were held in that search, so it can miss a state that is lower only once they have moved. For the states that count it found none more than 0.03 eV lower.", "With r²SCAN, VASP also relaxed the states that are stable or nearly so in a larger supercell, of 128 atoms whose images lie 15.7 Å apart, and corrected them likewise. That changed their energies by −0.01 eV at +2, +0.09 eV at +1 and +0.04 eV at 0. In that cell they and the perfect crystal were last relaxed with four k-points in place of one, which by itself changed their energies by up to 0.04 eV. HSE06 wasn't run in that cell, and its energies at those charges are given the same changes. Any other charge takes the change of the nearest one that was repeated.", "As the Fermi level rises through the gap, the defect's charge goes from +2 to +1, then 0. (+2/+1) lies 0.42 eV above the valence-band top and 0.68 eV below the conduction-band bottom. (+1/0) lies 0.78 eV above the valence-band top and 0.31 eV below the conduction-band bottom. No negative state was found to be stable in the gap.", "Counting from the valence-band top, the study from r²SCAN's energies, in the same gap, has (+2/+1) at 0.34 eV; (+1/0) at 0.76 eV.", "At a charge of +2, it has 4 Si at 2.51 to 2.54 Å, where Ge had 4 Si at 2.40 Å. At a charge of +1, with one unpaired electron and 48% of the atoms' spin on two Si and one Se, it has 4 Si at 2.50 to 2.56 Å, where Ge had 4 Si at 2.40 Å. At a charge of 0, it has 4 Si at 2.49 to 2.56 Å, where Ge had 4 Si at 2.40 Å.", "The defect's own relaxation in HSE06 gained 0.00 eV at +2, 0.00 eV at +1 and 0.00 eV at 0.", "At a charge of +2 the defect can capture an electron from the conduction-band bottom, which frees 0.68 eV. The atoms then move, by 1.3 amu^½ Å in mass-weighted distance, and give 0.09 eV to phonons. By the forces that set off that motion, the phonons' mean energy is 34 meV. Any error in HSE06's gap passes into these energies. This hybrid's light, as it's calculated here, wasn't checked against measurement. In r²SCAN a larger supercell with four k-points makes the relaxation energy 78% lower. If the defect's level is nearly degenerate, those four can hide a real Jahn–Teller distortion, and that cell's value may itself be too low. Neither cell's value is known to be right. This capture's own is the first cell's, so it and the distance, Huang–Rhys factor, barrier and emission that go with it can't be trusted. The zero-phonon line doesn't depend on it."], "on DD-RSH-CAM": ["Our DFT code then relaxed the perfect cell and three of the defect's structures in DD-RSH-CAM, on the same lattice. The perfect cell's atoms hardly moved. The valence-band top is the perfect cell's highest level, moved by DD-RSH-CAM's step from its k-point to the true top, and the gap of 1.0 eV is DD-RSH-CAM's by our DFT code. DD-RSH-CAM's share of exact exchange falls from 100% at short range to 8% at long range, which is the inverse of the crystal's electronic permittivity, and is half way between at 0.4 Å.", "At each structure's end our DFT code searched for a lower electronic state, with the net spin free. The atoms were held in that search, so it can miss a state that is lower only once they have moved. For the states that count it found none more than 0.03 eV lower.", "With r²SCAN, VASP also relaxed the states that are stable or nearly so in a larger supercell, of 128 atoms whose images lie 15.7 Å apart, and corrected them likewise. That changed their energies by −0.01 eV at +2, +0.09 eV at +1 and +0.04 eV at 0. In that cell they and the perfect crystal were last relaxed with four k-points in place of one, which by itself changed their energies by up to 0.04 eV. DD-RSH-CAM wasn't run in that cell, and its energies at those charges are given the same changes. Any other charge takes the change of the nearest one that was repeated.", "As the Fermi level rises through the gap, the defect's charge goes from +2 to +1, then 0. (+2/+1) lies 0.35 eV above the valence-band top and 0.65 eV below the conduction-band bottom. (+1/0) lies 0.69 eV above the valence-band top and 0.32 eV below the conduction-band bottom. No negative state was found to be stable in the gap.", "Counting from the valence-band top, the study from r²SCAN's energies, in HSE06's gap of 1.1 eV, has (+2/+1) at 0.34 eV; (+1/0) at 0.76 eV. That puts (+2/+1) 0.75 eV and (+1/0) 0.33 eV below HSE06's conduction-band bottom.", "At a charge of +2, it has 4 Si at 2.51 to 2.54 Å, where Ge had 4 Si at 2.40 Å. At a charge of +1, with one unpaired electron and 46% of the atoms' spin on two Si and one Se, it has 4 Si at 2.50 to 2.56 Å, where Ge had 4 Si at 2.40 Å. At a charge of 0, it has 4 Si at 2.49 to 2.56 Å, where Ge had 4 Si at 2.40 Å.", "The defect's own relaxation in DD-RSH-CAM gained 0.00 eV at +2, 0.00 eV at +1 and 0.00 eV at 0.", "At a charge of +2 the defect can capture an electron from the conduction-band bottom, which frees 0.65 eV. The atoms then move, by 1.3 amu^½ Å in mass-weighted distance, and give 0.08 eV to phonons. By the forces that set off that motion, the phonons' mean energy is 34 meV. Any error in DD-RSH-CAM's gap passes into these energies. This hybrid's light, as it's calculated here, wasn't checked against measurement. In r²SCAN a larger supercell with four k-points makes the relaxation energy 78% lower. If the defect's level is nearly degenerate, those four can hide a real Jahn–Teller distortion, and that cell's value may itself be too low. Neither cell's value is known to be right. This capture's own is the first cell's, so it and the distance, Huang–Rhys factor, barrier and emission that go with it can't be trusted. The zero-phonon line doesn't depend on it."]}, "run_times": ["HSE06 single point, with a search for lower states, in our DFT code (54 atoms): 113 s on 8 vCPUs (AMD EPYC).", "HSE06 relaxation, with a search for lower states, in our DFT code (54 atoms): 66 s on 8 vCPUs (AMD EPYC).", "HSE06 band edges of the host in our DFT code (2 atoms): 5 s on 16 vCPUs (AMD EPYC).", "HSE06 relaxation, with a search for lower states, in our DFT code, 2 runs (54 atoms): 19 to 25 s each on one H200.", "HSE06 relaxation, with a search for lower states, in our DFT code (54 atoms): 18 s on one H100.", "DD-RSH-CAM single point, with a search for lower states, in our DFT code (54 atoms): 104 s on 8 vCPUs (AMD EPYC).", "DD-RSH-CAM relaxation, with a search for lower states, in our DFT code (54 atoms): 64 s on 8 vCPUs (AMD EPYC).", "DD-RSH-CAM band edges of the host in our DFT code (2 atoms): 7 s on 16 vCPUs (AMD EPYC).", "DD-RSH-CAM relaxation, with a search for lower states, in our DFT code, 3 runs (54 atoms): 16 to 30 s each on one H200.", "HSE06 single point, with a search for lower states, in our DFT code (54 atoms): 19 s on one H200.", "DD-RSH-CAM single point, with a search for lower states, in our DFT code (54 atoms): 22 s on one H200.", "HSE06 single point of a reference in our DFT code, 2 runs (2 to 3 atoms): 16 to 17 s each on 8 vCPUs (AMD EPYC).", "r²SCAN single point, with a search for lower states, in our DFT code, 4 runs (54 atoms): 36 to 127 s each on 8 vCPUs (AMD EPYC, Intel Xeon).", "r²SCAN single point of a reference in our DFT code, 2 runs (2 to 3 atoms): 3 s each on 8 vCPUs (AMD EPYC).", "G₀W₀ of the host in our DFT code (2 atoms): 16 s on 16 vCPUs (Intel Xeon).", "G₀W₀ of a doped supercell in our DFT code, 2 runs (54 atoms): 59 to 90 s each on 16 vCPUs (Intel Xeon)."]}